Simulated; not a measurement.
{"formula": "Ir2AgB2", "space_group": "I4/mmm", "property": "Bader charges", "method": {"name": "r²SCAN, with Bader's analysis of the density", "program": "our DFT code", "known_error": "In our tests on over 100 crystals, our DFT code's and VASP's mean charges of an element differed by 0.01 e in the median, and by about 0.3 e at most, in perchlorates, where our DFT code's match a calculation with all the electrons."}, "notes": ["A Bader charge is not an oxidation state: in a salt it's usually smaller, and in an alloy it also counts how the atoms share the space.", "Our own script averages the atoms' charges, and gives any maximum of the density on a bond between two like atoms of a non-metal or metalloid to those atoms.", "Electrons between the atoms, as in an electride, count as an atom's unless the density has a maximum there.", "The values leave out spin–orbit coupling."], "values": {"mean_charges_e": {"Ir": -0.53, "Ag": -0.02, "B": 0.54}, "mean_basin_volumes_Å3": {"Ir": 17.0, "Ag": 15.8, "B": 5.3}}, "structure": {"cell": {"a": 2.927, "c": 14.096}, "sites": [["Ir", "4e", 0, 0, 0.3581], ["Ag", "2a", 0, 0, 0], ["B", "4d", 0, 0.5, 0.25]], "relaxed_in": "r²SCAN", "starting_structure": "a calculated one from the Alexandria database"}, "ground_state": {"method": "r²SCAN", "program": "our DFT code", "energy_above_hull_meV_per_atom": 102, "magnetic_order": "none"}, "run_times": {"this_property": ["Our DFT code, r²SCAN single point with Bader charges (5 atoms, 1,600 k-points): 18 s on 4 vCPUs (Intel Xeon)."]}}